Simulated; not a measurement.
{"formula": "Fe2ZnGa", "space_group": "P4/mmm", "property": "altermagnetism and spin splitting", "method": {"name": "r²SCAN", "program": "dft", "known_error": "Its classing of a given order agreed with a second analysis for all 137 antiferromagnets in our tests, so it is as sure as the calculated order and structure."}, "notes": ["The remaining notes are on the crystal's structure and ground state.", "r²SCAN puts the magnetic metals Cr, Fe and Co too low in energy beside many of their compounds, so one that has been made can seem unstable, most of all where that element is among its competing phases.", "r²SCAN can give a metal moments that are too large, or that the real one lacks, and can choose the wrong order."], "values": {"is_altermagnet": false, "largest_spin_moment_within_a_sphere_μB": 2.77, "best_other_order_less_best_altermagnet_meV_per_magnetic_atom": -327}, "structure": {"cell": {"a": 3.666, "c": 3.802}, "sites": [["Fe", "2e", 0, 0.5, 0.5], ["Zn", "1a", 0, 0, 0], ["Ga", "1c", 0.5, 0.5, 0]], "relaxed_in": "r²SCAN", "starting_structure": "a guess, made by putting other elements into a known structure and scaling its cell"}, "ground_state": {"method": "r²SCAN", "program": "dft", "energy_above_hull_meV_per_atom": 22, "magnetic_order": "antiferromagnetic"}, "notes_on_the_results": {"notes": ["In the calculated order, spins are parallel out to 3.67 Å, and opposed in all of the Fe–Fe pairs at 3.80 Å and in all at 4.60 Å. The real crystal's pattern can be another.", "It isn't an altermagnet, since a translation takes one spin's atoms to the other's, which makes the two spins' bands the same at every k-point. Of the orders that were searched, the best altermagnet lies 327 meV per Fe higher. That compares the best order of each sort on the structure and k-points of the search's rougher runs, and so leaves out what each gains by relaxing."]}}